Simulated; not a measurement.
{"formula": "Ba3PdSn2O9", "space_group": "P-3m1", "property": "lattice thermal conductivity", "of": {"temperature_K": 600}, "method": {"name": "the phonons' Boltzmann equation with three-phonon, four-phonon and isotope scattering, and wave-like tunnelling between branches, on forces from r²SCAN", "program": "The DFT code, phono3py 4.13 and FourPhonon 1.3, with our own scripts for the force constants", "known_error": "In our tests near 300 K, some in PBEsol, crystals that were too anharmonic for this method or had imaginary modes came out at 0.3 to 4 times the measured value."}, "notes": ["The crystal is taken as perfectly ordered, and any mixing of its elements on one kind of site, as in a solid solution, would usually lower the conductivity, and greatly if their masses differ widely.", "An element's sites are numbered in the order in which the structure lists them.", "Wavevectors q are in the reciprocal axes of the conventional cell.", "The values leave out spin–orbit coupling.", "The remaining notes are on the crystal's structure and ground state.", "The gap of an oxide of Zn, Cd, In or tetravalent Sn in r²SCAN is often half the real one."], "caution": "Some of these results are doubtful; see the notes after them.", "values": {"conductivity_W_per_m_K": null}, "structure": {"cell": {"a": 5.794, "c": 7.095}, "sites": [["Ba", "1a", 0, 0, 0], ["Ba", "2d", "1/3", "2/3", 0.3405], ["Pd", "1b", 0, 0, 0.5], ["Sn", "2d", "1/3", "2/3", 0.8332], ["O", "3e", 0.5, 0, 0], ["O", "6i", 0.1651, 0.8349, 0.6661]], "relaxed_in": "r²SCAN", "starting_structure": "a calculated one from the Alexandria database"}, "ground_state": {"method": "r²SCAN", "program": "dft", "energy_above_hull_meV_per_atom": 57, "magnetic_order": "none"}, "notes_on_the_results": {"notes": ["The conductivity isn't settled, since at 600 K the calculated widths of its phonons are on average 12.8% of their frequencies, and we trust this perturbation theory only up to 8%. Without four-phonon scattering, whose calculated rates are unsure once they are so high, the mean width would be 7.0%. The fitted force constants give no imaginary phonon.", "The solution itself came to 1.59 W/(m K), as a mean over directions. That and the figures below may be far off, and count as no values. In our tests, crystals that were too anharmonic mostly came out at 0.4 to 0.9 times their measured conductivities, but CuI at 4 times. The force constants were fitted to the forces in 84 randomly displaced supercells, with Born charges found by perturbation theory with r²SCAN.", "By direction, the solution came to 1.72 W/(m K) in the plane of a and b, and 1.34 along c.", "The heat capacity is 2.86 MJ/(m³ K). In displacements as large as classical thermal motion's, the cubic forces are 24% of the harmonic ones. The strongest bonds set that figure, which says little of a loosely held atom. Over all the modes, most of which carry little heat, the phonons' widths are on average 12.8% of their frequencies, and would be 7.0% without four-phonon scattering. Four-phonon collisions make 24% of the scattering of those that carry the heat.", "Half of the heat is carried by phonons below 87 cm⁻¹, and nine tenths below 523, in a spectrum that reaches 755 and whose widest gap runs from 380 to 462. Half is carried by free paths of over 1.3 nm, in modes that hold 3.0% of the heat capacity. Half is carried by phonons that are faster than 3.0 km/s, and half by those that live longer than 0.69 ps. These medians follow whichever modes still carry the heat, so more scattering can raise them.", "By frequency, in steps of 100 cm⁻¹ from zero, the shares of the heat are 54, 22, 8, 2, 2 and 9%, with 2% above 600. By branch, counted from the lowest at each wavevector, the first 6 carry 19, 18, 13, 2, 1 and 1%, and the other 39 together 46%.", "These are the 8 modes with the largest shares of the heat on this mesh of 567 wavevectors, each with its number of equivalent wavevectors, its frequency, speed and lifetime, and their joint share: branch 3 at q = (1/9, 0, 0), ×6, 45 cm⁻¹, 6.0 km/s, 5.2 ps, 8.2%; branch 1 at q = (1/9, 0, 0), ×6, 27 cm⁻¹, 3.5 km/s, 5.3 ps, 3.0%; branch 2 at q = (1/9, 0, 0), ×6, 27 cm⁻¹, 3.5 km/s, 5.4 ps, 3.0%; branch 1 at q = (0, 1/9, 1/7), ×6, 35 cm⁻¹, 3.4 km/s, 5.2 ps, 2.2%; branch 3 at q = (1/9, 1/9, 0), ×6, 76 cm⁻¹, 5.2 km/s, 2.5 ps, 2.2%; branch 2 at q = (0, 1/9, 1/7), ×6, 35 cm⁻¹, 3.4 km/s, 4.5 ps, 1.9%; branch 1 at q = (1/9, 0, 1/7), ×6, 35 cm⁻¹, 3.4 km/s, 3.3 ps, 1.5%; branch 1 at q = (1/9, 1/9, 1/7), ×12, 50 cm⁻¹, 3.1 km/s, 2.4 ps, 1.5%. The modes nearest Γ also stand for the longer waves that the mesh misses, so their shares, and those of the lowest frequencies, depend on the mesh. The four-phonon rates are sampled at random, so the lifetime and share of a mode that is scattered mostly that way can be far off.", "It would be 38% higher without four-phonon scattering, the same with one isotope of each element, and 1% lower by relaxation times, which treat every collision as resisting the flow. Tunnelling between modes gives 44% of it, or 0.70 W/(m K), which is left out of the shares of the heat above. Our own correction for the longest sound waves, which phono3py's mesh samples poorly, gives 6% of the conductivity. In grains of 100 nm, whose walls scatter every phonon, it is 1.53 W/(m K), or 96% as much. That includes 0.70 W/(m K) of tunnelling, which was calculated again with the walls' scattering added to the modes' widths. Of the heat in those grains, tunnelling aside, half is carried below 96 cm⁻¹ and nine tenths below 534, and the lowest three branches carry 47%. With tunnelling, the conductivity within such a grain is 1.64 W/(m K) along a, 1.64 along b and 1.31 along c. Tunnelling isn't calculated again for the mean values without four-phonon scattering and with one isotope of each element, but is held at 0.70 W/(m K).", "By the fitted force constants, the lowest optical mode at Γ is 76 cm⁻¹, moving the atoms mostly perpendicular to c, with 100% of its kinetic energy on O (100% on O2); and the lowest mode of the waves that double the cell, at A, is 18 cm⁻¹, moving the atoms mostly perpendicular to c, with 100% of its kinetic energy on O (86% on O2 and 14% on O1). Under 40 cm⁻¹ the fit can be off by tens of cm⁻¹, and can hide a weak instability. A mode can be low because its atoms are heavy, so these shares needn't show which atom is held most loosely.", "At 600 K its phonons are strongly damped. Heat then also shifts their frequencies, which is left out, and can change the value by a third or more.", "In its harmonic spectrum, by frozen waves, a mode at Γ or on the zone's boundary is too soft, beside the calculation's noise, to be sure of its frequency or that it's real."]}, "run_times": {"this_property": ["Drawing of randomly displaced supercells: 2 s on 4 vCPUs (AMD EPYC).", "r²SCAN single point, 80 runs: from 8 s (60 atoms, 6 k-points) to 66 s (75 atoms, 18 k-points) on 16 vCPUs (Intel Xeon), summing to 35 min.", "r²SCAN single point, 8 runs (45 atoms): from 20 s (2×2×2 k-mesh) to 50 s (9 k-points) on 4 vCPUs (Intel Xeon), summing to 3.9 min.", "r²SCAN DFPT permittivity and Born charges with their ground state (15 atoms, 243 k-points, further k-points of its own for the field's response): 38 s on 16 vCPUs (Intel Xeon).", "phono3py and FourPhonon, phonon Boltzmann transport with three-phonon scattering and randomly sampled four-phonon processes, after a fit of force constants to given forces (15 atoms, 567 three-phonon q-points): 4.6 min on 16 vCPUs (AMD EPYC).", "Together these used 11 vCPU-hours."]}}